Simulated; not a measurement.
{"formula": "SrBAsO5", "space_group": "P3_121", "property": "band gap under pressure", "method": {"name": "r²SCAN, from cells of slightly less and more volume with the shape and atoms relaxed, at 0 K", "program": "dft", "known_error": "In our tests of r²SCAN on nine mostly stiff crystals without moments, the gap's dE/d ln V was on average 1.0 eV from the measured one and its dE/dP 7 meV per GPa, though a soft crystal's error per GPa can be many times that."}, "notes": ["The remaining notes are on the crystal's structure and ground state.", "The gap in r²SCAN is typically 20 to 30% too narrow, by our tests."], "values": {"gap_slope_with_pressure_meV_per_GPa": 25.1, "gap_slope_with_log_volume_eV": -2.29, "least_direct_gap_slope_with_log_volume_eV": -2.29, "hydrostatic_bulk_modulus_GPa": 91.2}, "structure": {"cell": {"a": 7.049, "c": 6.962}, "sites": [["Sr", "3a", 0.3933, 0, "1/3"], ["B", "3a", 0.8988, 0, "1/3"], ["As", "3b", 0.4105, 0, "5/6"], ["O", "3b", 0.9685, 0, "5/6"], ["O", "6c", 0.145, 0.6, 0.3284], ["O", "6c", 0.153, 0.3371, 0.0235]], "relaxed_in": "r²SCAN", "starting_structure": "a guess, made by putting other elements into another crystal's structure, and relaxing or resizing it with learned potentials"}, "ground_state": {"method": "r²SCAN", "program": "dft", "energy_above_hull_meV_per_atom": 0, "band_gap_eV": 4.27, "magnetic_order": "none"}, "notes_on_the_results": {"notes": ["With 2% less and more volume (steps of 0.02 in ln V), and the shape and atoms relaxed, the pressure changes by +1.92 and −1.73 GPa, which is a bulk modulus of 91.2 GPa. Each 1% of volume changes a by 0.37% and c by 0.25%.", "The r²SCAN gap changes by +48 meV when squeezed and by −44 meV when stretched, so dE/d ln V is −2.29 eV and dE/dP is 25.1 meV per GPa.", "The gap stays direct, so the least direct gap has nearly the same slope."]}, "run_times": {"this_property": ["r²SCAN relaxation in a fixed cell, 5 runs (24 atoms, 144 k-points): from 12 s (1 step) to 32 s (6 steps) on 16 vCPUs (AMD EPYC), summing to 1.7 min.", "r²SCAN single point with band energies, 3 runs (24 atoms, 48 k-points): from 11 s (bands at 33 k-points) to 16 s (bands at 50 k-points) on 16 vCPUs (AMD EPYC), summing to 38 s.", "Together these used 38 vCPU-minutes."]}}